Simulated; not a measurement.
{"formula": "U3Np2P2", "space_group": "C2/m", "property": "magnetic ground state among collinear orders", "method": {"name": "r²SCAN", "program": "dft", "known_error": "On compounds of Ce, Yb and the actinides in our tests, it told rightly whether a magnet has a net moment or is an antiferromagnet in 29 of 41, and gave moments to 30 of 43 that have no magnetic order."}, "notes": ["The moments are spins alone, and a site's is that within a sphere whose radius is about 0.4 of its atom's shortest bond.", "A label such as U1 counts that element's sites, in the structure's order.", "The values with spin–orbit coupling rest on a further run, with no atom moved and the spins started along c. All the others leave it out. A small change in an actinide's spin doesn't show that the coupling matters little.", "A partly filled 5f shell has several states in r²SCAN, and a calculation can end in one that is up to 0.1 eV per atom above the lowest, with another gap and another ranking of the magnetic orders. In our tests, r²SCAN's volumes for metals with moments on uranium, plutonium or americium ran from 6% too small to 15% too large.", "The moments on uranium and neptunium are the spins alone, without the orbital moment, which opposes the spin and is usually as large or larger. The real moments on uranium and neptunium, and their order, may be quite different, and in many such metals they vanish.", "DFT can miss strong correlation in the 5f bands of uranium and neptunium, so the real states at the Fermi level may be quite different.", "r²SCAN can give a metal moments that are too large, or that the real one lacks, and can choose the wrong order."], "caution": "Some of these results are doubtful; see the notes after them.", "structure": {"cell": {"a": 10.836, "b": 3.78, "c": 6.873, "beta": 101.18}, "sites": [["U", "2a", 0, 0, 0], ["U", "4i", 0.3547, 0, 0.2286], ["Np", "4i", 0.1136, 0, 0.5223], ["P", "4i", 0.3472, 0, 0.7773]], "relaxed_in": "r²SCAN", "starting_structure": "a calculated one from the Alexandria database"}, "values": {"magnetic_order": "antiferromagnetic", "kind_of_order_is_decided_in_this_method": true, "net_moment_μB_per_formula_unit": 0.0, "site_moments_μB": {"U1": [2.15, -2.15], "U2": [1.18, -1.18], "Np": [1.2, -1.2], "P": [0.05, -0.05]}, "with_spin_orbit": {"sizes_of_spin_moments_μB": {"U": {"from": 0.92, "to": 1.92}, "Np": 0.76}}, "without_it_on_the_same_k_points": {"sizes_of_spin_moments_μB": {"U": {"from": 1.18, "to": 2.15}, "Np": 1.21}}, "list_of_orders": [{"order": "the ground state's order (spins opposed in all of the Np–Np pairs at 2.38 Å, all of the Np–U2 pairs at 2.52 Å and all at 3.55 Å)", "energy_meV_per_magnetic_atom": -13.5}, {"order": "spins opposed in all of the Np–Np pairs at 2.38 Å, none of the Np–U2 pairs at 2.52 Å and all at 3.55 Å (0.3 μB on Np)", "energy_meV_per_magnetic_atom": -3.1}, {"order": "parallel spins (0.4 μB on Np)", "energy_meV_per_magnetic_atom": 0}]}, "ground_state": {"method": "r²SCAN", "program": "dft", "energy_above_hull_meV_per_atom": 212}, "notes_on_the_results": {"notes": ["By their coarse meshes of k-points, the list's energies can be several meV off.", "Spins are opposed in all of the Np–Np pairs at 2.42 Å and in all of the Np–U2 pairs at 2.53 Å.", "This is the lowest state found from 14 collinear starts. The list's distances and energies, per U or Np atom, are from rougher runs with fewer k-points, on the structure relaxed from parallel spins. With the two compared states relaxed and with the full k-points, this state lies 19.7 meV per U or Np atom below parallel spins. The list leaves out further states, from +1.1 up.", "Spin–orbit coupling takes the ground state's density of states at the Fermi level from 0.81 to 1.41 per eV per atom. So large a change may come from a sharp peak, and is then unreliable."]}}